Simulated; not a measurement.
{"material": "amorphous Al₁O₁.₂₉N₀.₁₄ on monolayer MoTe₂", "family": "amorphous insulators on monolayer channels", "design": {"channel": "MoTe2", "host": "Al", "guest": null, "share": 0.5, "nitrogen": 0.1}, "what": "one periodic stack of amorphous Al₁O₁.₂₉N₀.₁₄ and monolayer MoTe₂, with two interfaces", "formula": "Al71Mo12H8N11O94Te24", "method": "A stack is periodic, with one perfect trigonal prismatic sheet of 12 formula units between the two faces of a film of the insulator. The film was melted and quenched alone by the learned potential PET-MAD, with every mass set to 25 u, and four hydrogens on each face, which extra anions balance (two H₂O in an oxide). Restraints kept it within 21 Å, the anions apart, and each hydrogen on an anion near its face. That potential, with D3's dispersion, laid the sheet on the film and set the stack's height. Then r²SCAN+rVV10 relaxed its atoms for up to about eight steps at Γ, and r²SCAN at one other k-point lined up the sheet and the film's middle by the potentials at their atoms. The insulator's edges are medians over 6 cells of the glass alone, which PET-MAD quenched and r²SCAN relaxed. They are from PBE0 with 1/ε∞ of exact exchange, in one snapshot of PET-MAD's zero-point and 300 K vibrations. The sheet is cut from the 2H crystal, as r²SCAN+rVV10 relaxes that. Its edges are the free sheet's in HSE06, each moved as spin–orbit coupling moves r²SCAN's. The code is our DFT code, but for the crystal, the spin–orbit shifts and the glass's ε∞, which are VASP's.", "check_against_measurements": {"summary": "This method failed its check, against 20 barriers for holes by photoemission on MoS₂ and WS₂ of one or more layers. A change of insulator was 1.31 eV off (root mean square), where 0.5 was allowed and predicting no change gives 1.28. The values were 1.0 eV off, and the worst, one each of TiO₂ and ZnO, 2.5 eV. Three changes of channel on silica were 0.95 eV off, against 0.57. Six conduction edges by internal photoemission were from 0.4 eV too low to 1.4 eV too high. These figures are from before hydrogen was tethered to the anions in the melt. The channel's gap, which the barrier for electrons subtracts, is unchecked, as are the density, the permittivity and the bonds.", "properties": {}}, "caveats": ["The barriers rest on the dipoles of the film's faces, which the potential and the assumed amount of hydrogen set, and the standard errors leave that out. The potential feels no long-range field, and nothing keeps a film unpolarised. So a stack's barriers are for the film's middle, between faces whose own can differ by 2 eV. An insulator that is grown on a sheet may meet it quite differently, and its screening of the sheet's gap isn't included.", "A stack has a gap if r²SCAN gives it over 0.3 eV at its one k-point. The others are averaged in, and the mean is unsound if they are the majority.", "By our own rule, a cell is partly crystallised if its cations' strongest Bragg peak is over half a perfect crystal's. Glassy ones have 0.15 to 0.4 of it, and some lie between.", "The hybrid's gaps of these glasses can miss those of real films by about 2 eV either way. Silica's is 9.9 eV against a measured 8.9 (Afanas'ev and Stesmans, 2000).", "The quick quench leaves defects in some films, such as molecules of water, or silicon with under four anions."], "this_stack": {"electron_barrier_ev": 1.569, "hole_barrier_ev": 3.536, "r2scan_gap_at_one_k_point_ev": 1.522}, "mean_of_all_stacks": {"electron_barrier_ev": 1.384, "hole_barrier_ev": 3.723, "percent_with_a_gap": 100.0}, "partly_crystallised": false, "strongest_bragg_peak_of_the_cations": 0.142, "closest_pair_across_without_hydrogen": {"atoms": "Te–O", "angstrom": 3.04}, "hydrogens_on_no_anion": 0, "quench_ps": 14.4, "structure_from_learned_potential": {"lattice_angstrom": [[12.271, 0.0, 0.0], [-6.135, 10.627, 0.0], [0.0, 0.0, 26.129]], "sites_fractional": [["Mo", 0.1385, 0.6492, 0.0627], ["Te", 0.8023, 0.3135, 0.9945], ["Te", 0.8057, 0.3152, 0.1325], ["Mo", 0.3037, 0.9801, 0.0662], ["Te", 0.9707, 0.6477, 0.9945], ["Te", 0.9725, 0.6483, 0.1319], ["Mo", 0.1381, 0.1491, 0.0641], ["Te", 0.8066, 0.8158, 0.9937], ["Te", 0.8034, 0.815, 0.1314], ["Mo", 0.3033, 0.4802, 0.0613], ["Te", 0.9722, 0.148, 0.9943], ["Te", 0.9695, 0.1488, 0.1319], ["Mo", 0.472, 0.8153, 0.0624], ["Te", 0.1368, 0.4819, 0.9934], ["Te", 0.1372, 0.4812, 0.1299], ["Mo", 0.4703, 0.3162, 0.0652], ["Te", 0.1402, 0.9824, 0.9964], ["Te", 0.1363, 0.9817, 0.1337], ["Mo", 0.639, 0.6485, 0.0618], ["Te", 0.3047, 0.3129, 0.9943], ["Te", 0.3027, 0.3171, 0.1329], ["Mo", 0.8042, 0.9818, 0.0627], ["Te", 0.4717, 0.6486, 0.9931], ["Te", 0.4702, 0.6456, 0.1289], ["Mo", 0.6385, 0.1478, 0.0647], ["Te", 0.3054, 0.8174, 0.9945], ["Te", 0.306, 0.812, 0.1328], ["Mo", 0.805, 0.4812, 0.0636], ["Te", 0.4685, 0.1474, 0.9991], ["Te", 0.4723, 0.1493, 0.134], ["Mo", 0.9715, 0.815, 0.0638], ["Te", 0.637, 0.4787, 0.9947], ["Te", 0.6395, 0.4842, 0.1322], ["Mo", 0.97, 0.3145, 0.0623], ["Te", 0.6379, 0.9831, 0.9941], ["Te", 0.6378, 0.9795, 0.1324], ["Al", 0.6628, 0.4805, 0.6821], ["O", 0.6733, 0.0827, 0.2647], ["O", 0.2436, 0.4796, 0.2374], ["O", 0.6635, 0.1968, 0.6841], ["O", 0.833, 0.4244, 0.3233], ["O", 0.9484, 0.1748, 0.7711], ["O", 0.216, 0.6792, 0.7858], ["O", 0.919, 0.6793, 0.353], ["Al", 0.5787, 0.0044, 0.3163], ["Al", 0.0531, 0.6974, 0.3899], ["Al", 0.9324, 0.3709, 0.3129], ["O", 0.7632, 0.5795, 0.755], ["Al", 0.7597, 0.9148, 0.8142], ["Al", 0.5958, 0.8665, 0.7364], ["O", 0.645, 0.4802, 0.3577], ["O", 0.9932, 0.9868, 0.7212], ["Al", 0.5479, 0.7571, 0.5305], ["O", 0.7808, 0.3637, 0.5148], ["Al", 0.2813, 0.9373, 0.595], ["Al", 0.7201, 0.0264, 0.4824], ["O", 0.44, 0.8119, 0.5432], ["Al", 0.4073, 0.6623, 0.6885], ["O", 0.7462, 0.4724, 0.4382], ["O", 0.4952, 0.6302, 0.4874], ["Al", 0.3134, 0.7325, 0.8427], ["O", 0.2548, 0.5656, 0.5364], ["O", 0.3965, 0.241, 0.8174], ["O", 0.8075, 0.4829, 0.6744], ["O", 0.4057, 0.8934, 0.8471], ["O", 0.2119, 0.3157, 0.5049], ["O", 0.0542, 0.4191, 0.7947], ["O", 0.9953, 0.7798, 0.7725], ["Al", 0.5037, 0.9787, 0.5348], ["Al", 0.7597, 0.8706, 0.3142], ["Al", 0.2753, 0.7211, 0.5448], ["Al", 0.0626, 0.944, 0.5581], ["O", 0.9681, 0.5423, 0.4074], ["O", 0.4075, 0.524, 0.6667], ["Al", 0.5843, 0.3972, 0.4176], ["N", 0.0444, 0.9327, 0.2959], ["Al", 0.4213, 0.5426, 0.4315], ["O", 0.9286, 0.5985, 0.5047], ["Al", 0.5629, 0.3504, 0.5774], ["O", 0.247, 0.2295, 0.6455], ["N", 0.6671, 0.9881, 0.7977], ["O", 0.6306, 0.3835, 0.8308], ["Al", 0.4018, 0.5777, 0.7956], ["O", 0.5241, 0.6261, 0.3792], ["Al", 0.2787, 0.1074, 0.6587], ["O", 0.6217, 0.0786, 0.579], ["O", 0.1779, 0.6944, 0.4886], ["O", 0.494, 0.7238, 0.2386], ["O", 0.9224, 0.3419, 0.6948], ["Al", 0.9417, 0.2694, 0.4723], ["O", 0.5966, 0.3582, 0.7325], ["O", 0.4066, 0.4611, 0.5667], ["O", 0.9462, 0.3014, 0.2527], ["O", 0.3397, 0.9695, 0.4219], ["Al", 0.7769, 0.5176, 0.821], ["Al", 0.5113, 0.5018, 0.5135], ["Al", 0.5201, 0.2231, 0.8424], ["O", 0.2434, 0.1265, 0.4605], ["Al", 0.0292, 0.0701, 0.2923], ["Al", 0.1806, 0.6782, 0.7196], ["O", 0.8553, 0.8816, 0.3696], ["N", 0.784, 0.6653, 0.8439], ["Al", 0.6371, 0.2426, 0.7444], ["O", 0.6233, 0.8824, 0.3302], ["O", 0.8264, 0.8777, 0.635], ["O", 0.3734, 0.6333, 0.8515], ["O", 0.5326, 0.3959, 0.6377], ["O", 0.1148, 0.2144, 0.2637], ["N", 0.9142, 0.947, 0.8296], ["Al", 0.2925, 0.3766, 0.6954], ["Al", 0.0017, 0.0651, 0.7813], ["Al", 0.9153, 0.64, 0.7237], ["Al", 0.3941, 0.25, 0.4775], ["Al", 0.7652, 0.5022, 0.5106], ["O", 0.3672, 0.9812, 0.5394], ["Al", 0.5982, 0.5811, 0.3298], ["O", 0.4634, 0.9322, 0.7367], ["O", 0.5827, 0.047, 0.4766], ["O", 0.6977, 0.7152, 0.2971], ["O", 0.5287, 0.5351, 0.7916], ["O", 0.8729, 0.2092, 0.339], ["O", 0.5588, 0.8003, 0.6723], ["Al", 0.1775, 0.5502, 0.4768], ["O", 0.7605, 0.01, 0.7082], ["Al", 0.858, 0.746, 0.63], ["O", 0.0794, 0.0943, 0.5516], ["Al", 0.115, 0.354, 0.2638], ["Al", 0.1967, 0.9651, 0.449], ["N", 0.6892, 0.6345, 0.6547], ["Al", 0.3818, 0.5835, 0.2652], ["Al", 0.1184, 0.1585, 0.484], ["Al", 0.3442, 0.9606, 0.7111], ["O", 0.6785, 0.8918, 0.5131], ["N", 0.6438, 0.5047, 0.5441], ["O", 0.1717, 0.9876, 0.6117], ["O", 0.5058, 0.2335, 0.4355], ["O", 0.153, 0.1951, 0.7886], ["Al", 0.6873, 0.656, 0.7856], ["N", 0.3955, 0.0451, 0.6469], ["Al", 0.2172, 0.5676, 0.3614], ["O", 0.0385, 0.2356, 0.4357], ["Al", 0.7618, 0.2394, 0.5572], ["Al", 0.514, 0.9839, 0.8014], ["Al", 0.1172, 0.3251, 0.7678], ["Al", 0.4974, 0.3791, 0.7781], ["Al", 0.279, 0.1776, 0.7684], ["Al", 0.4967, 0.7501, 0.3597], ["O", 0.9985, 0.0111, 0.4605], ["O", 0.4047, 0.9058, 0.3176], ["N", 0.0978, 0.4141, 0.3341], ["O", 0.9522, 0.7831, 0.5731], ["O", 0.2658, 0.6496, 0.6752], ["Al", 0.2509, 0.4234, 0.5542], ["O", 0.9725, 0.1401, 0.6411], ["O", 0.1299, 0.3432, 0.5986], ["O", 0.845, 0.2951, 0.4282], ["O", 0.4612, 0.4971, 0.2879], ["O", 0.5698, 0.6925, 0.5865], ["O", 0.5257, 0.1409, 0.8935], ["Al", 0.8891, 0.006, 0.6783], ["O", 0.532, 0.1364, 0.7896], ["O", 0.2815, 0.4473, 0.7651], ["O", 0.8305, 0.166, 0.5161], ["Al", 0.9457, 0.8139, 0.8323], ["Al", 0.5087, 0.0911, 0.4263], ["O", 0.3552, 0.6417, 0.3237], ["O", 0.0143, 0.573, 0.7301], ["N", 0.4592, 0.4168, 0.45], ["O", 0.0287, 0.1177, 0.3575], ["Al", 0.0782, 0.5667, 0.8189], ["Al", 0.7583, 0.1641, 0.389], ["O", 0.1288, 0.3319, 0.6985], ["Al", 0.1144, 0.1912, 0.6063], ["O", 0.2666, 0.5371, 0.4236], ["Al", 0.9733, 0.8422, 0.3521], ["Al", 0.8155, 0.5167, 0.3686], ["Al", 0.0379, 0.2625, 0.3694], ["O", 0.6933, 0.7943, 0.7683], ["Al", 0.8013, 0.3413, 0.6538], ["N", 0.2451, 0.0434, 0.7271], ["O", 0.3716, 0.3138, 0.7311], ["Al", 0.0586, 0.7311, 0.5316], ["Al", 0.9206, 0.0203, 0.4085], ["O", 0.1838, 0.7675, 0.5816], ["O", 0.1939, 0.8241, 0.7054], ["O", 0.9109, 0.5054, 0.8155], ["O", 0.9629, 0.7621, 0.6783], ["O", 0.4384, 0.2489, 0.5397], ["Al", 0.9285, 0.4074, 0.7561], ["O", 0.78, 0.2669, 0.7713], ["O", 0.1947, 0.7053, 0.3693], ["Al", 0.0081, 0.304, 0.6489], ["Al", 0.5632, 0.1316, 0.6302], ["O", 0.1536, 0.6562, 0.8763], ["Al", 0.6634, 0.7689, 0.6399], ["O", 0.0252, 0.4296, 0.4864], ["Al", 0.7903, 0.1254, 0.758], ["O", 0.0521, 0.8145, 0.8774], ["Al", 0.5223, 0.5345, 0.6179], ["O", 0.7927, 0.0512, 0.4212], ["Al", 0.8303, 0.1399, 0.2709], ["O", 0.8788, 0.3034, 0.6057], ["O", 0.0898, 0.8557, 0.4021], ["N", 0.599, 0.0996, 0.3714], ["Al", 0.8949, 0.4474, 0.4615], ["O", 0.4562, 0.7067, 0.753], ["O", 0.1221, 0.8897, 0.5073], ["O", 0.659, 0.2885, 0.6009], ["O", 0.4374, 0.7999, 0.4077], ["Al", 0.34, 0.8495, 0.3834], ["Al", 0.0813, 0.8892, 0.7209], ["O", 0.8606, 0.013, 0.278], ["H", 0.4377, 0.4187, 0.2711], ["H", 0.362, 0.846, 0.2905], ["H", 0.0733, 0.8999, 0.2665], ["H", 0.578, 0.7363, 0.2381], ["H", 0.4741, 0.05, 0.8914], ["H", 0.0838, 0.8789, 0.9033], ["H", 0.753, 0.6672, 0.8798], ["H", 0.1214, 0.715, 0.8827]]}, "structure_after_r2scan": {"lattice_angstrom": [[12.271, 0.0, 0.0], [-6.135, 10.627, 0.0], [0.0, 0.0, 26.129]], "sites_fractional": [["Mo", 0.0774, 0.6218, 0.0647], ["Te", 0.7387, 0.287, 0.9952], ["Te", 0.7397, 0.2879, 0.1353], ["Mo", 0.2346, 0.9493, 0.0679], ["Te", 0.906, 0.6209, 0.9977], ["Te", 0.9066, 0.6203, 0.1325], ["Mo", 0.0767, 0.122, 0.066], ["Te", 0.7412, 0.7889, 0.9948], ["Te", 0.7374, 0.7867, 0.1342], ["Mo", 0.2341, 0.4483, 0.0632], ["Te", 0.9069, 0.1218, 0.998], ["Te", 0.9041, 0.1213, 0.1327], ["Mo", 0.407, 0.7919, 0.0645], ["Te", 0.0709, 0.4543, 0.9945], ["Te", 0.0733, 0.4543, 0.1332], ["Mo", 0.405, 0.2917, 0.0654], ["Te", 0.0742, 0.9551, 0.9979], ["Te", 0.0704, 0.9543, 0.1362], ["Mo", 0.5778, 0.6207, 0.0633], ["Te", 0.2386, 0.2852, 0.9948], ["Te", 0.2396, 0.2897, 0.1348], ["Mo", 0.7354, 0.9506, 0.0647], ["Te", 0.406, 0.6209, 0.9962], ["Te", 0.4053, 0.6175, 0.129], ["Mo", 0.5769, 0.1216, 0.0654], ["Te", 0.2404, 0.7909, 0.9964], ["Te", 0.241, 0.7851, 0.1357], ["Mo", 0.7358, 0.4497, 0.0651], ["Te", 0.4017, 0.1181, 0.0003], ["Te", 0.4073, 0.1226, 0.1337], ["Mo", 0.9053, 0.7909, 0.0656], ["Te", 0.5724, 0.4517, 0.9948], ["Te", 0.5733, 0.4556, 0.1342], ["Mo", 0.905, 0.2917, 0.0649], ["Te", 0.5732, 0.9559, 0.995], ["Te", 0.5724, 0.9539, 0.1346], ["Al", 0.6766, 0.4842, 0.6807], ["O", 0.686, 0.0846, 0.2637], ["O", 0.251, 0.4869, 0.2363], ["O", 0.6758, 0.201, 0.6844], ["O", 0.8411, 0.4256, 0.3235], ["O", 0.9626, 0.1812, 0.7707], ["O", 0.2279, 0.6832, 0.7862], ["O", 0.9313, 0.6833, 0.3521], ["Al", 0.591, 0.0067, 0.315], ["Al", 0.0646, 0.7012, 0.3893], ["Al", 0.9413, 0.3736, 0.3118], ["O", 0.7807, 0.5872, 0.7561], ["Al", 0.7754, 0.9225, 0.8157], ["Al", 0.6126, 0.8732, 0.7369], ["O", 0.656, 0.4844, 0.3571], ["O", 0.0076, 0.9936, 0.7211], ["Al", 0.5601, 0.7605, 0.5298], ["O", 0.7929, 0.3682, 0.5146], ["Al", 0.2934, 0.9412, 0.5947], ["Al", 0.7329, 0.0307, 0.4813], ["O", 0.4519, 0.8154, 0.5428], ["Al", 0.4225, 0.6692, 0.6889], ["O", 0.7568, 0.4765, 0.438], ["O", 0.5069, 0.6331, 0.4868], ["Al", 0.3269, 0.7383, 0.8431], ["O", 0.2659, 0.5693, 0.5356], ["O", 0.4116, 0.2481, 0.8172], ["O", 0.8191, 0.4846, 0.6724], ["O", 0.4192, 0.899, 0.847], ["O", 0.2232, 0.3191, 0.5046], ["O", 0.0678, 0.4246, 0.7941], ["O", 0.0119, 0.7898, 0.7734], ["Al", 0.5158, 0.9822, 0.5342], ["Al", 0.7711, 0.8734, 0.3132], ["Al", 0.2872, 0.7247, 0.5443], ["Al", 0.0739, 0.9478, 0.5582], ["O", 0.978, 0.5468, 0.4071], ["O", 0.4224, 0.5309, 0.6665], ["Al", 0.5952, 0.4011, 0.4166], ["N", 0.0603, 0.9389, 0.2961], ["Al", 0.4331, 0.5471, 0.4306], ["O", 0.9399, 0.6027, 0.5046], ["Al", 0.5734, 0.3521, 0.5769], ["O", 0.2607, 0.2348, 0.6452], ["N", 0.6815, 0.9942, 0.7979], ["O", 0.6446, 0.3921, 0.831], ["Al", 0.4165, 0.5841, 0.7955], ["O", 0.535, 0.6288, 0.3779], ["Al", 0.2927, 0.1131, 0.6583], ["O", 0.6338, 0.0805, 0.5787], ["O", 0.1898, 0.6986, 0.4883], ["O", 0.4961, 0.7406, 0.2409], ["O", 0.9372, 0.3477, 0.6942], ["Al", 0.954, 0.2746, 0.4709], ["O", 0.6121, 0.3653, 0.7325], ["O", 0.4184, 0.4663, 0.5665], ["O", 0.9551, 0.3058, 0.2517], ["O", 0.3517, 0.9728, 0.4212], ["Al", 0.7923, 0.5249, 0.8224], ["Al", 0.5211, 0.5035, 0.5128], ["Al", 0.5347, 0.232, 0.8445], ["O", 0.2539, 0.1295, 0.4594], ["Al", 0.0413, 0.0739, 0.2918], ["Al", 0.1941, 0.6842, 0.7201], ["O", 0.8676, 0.8858, 0.3691], ["N", 0.7991, 0.6732, 0.8447], ["Al", 0.6511, 0.2489, 0.745], ["O", 0.636, 0.8858, 0.3305], ["O", 0.8402, 0.8823, 0.6353], ["O", 0.3864, 0.6383, 0.8512], ["O", 0.5454, 0.4001, 0.637], ["O", 0.1222, 0.2195, 0.264], ["N", 0.9307, 0.9554, 0.8299], ["Al", 0.3076, 0.3842, 0.6958], ["Al", 0.0174, 0.0729, 0.7814], ["Al", 0.9333, 0.6523, 0.7267], ["Al", 0.4048, 0.2532, 0.4762], ["Al", 0.7764, 0.5068, 0.5107], ["O", 0.3797, 0.9854, 0.5392], ["Al", 0.6098, 0.5851, 0.328], ["O", 0.4779, 0.9414, 0.7371], ["O", 0.5952, 0.0517, 0.4761], ["O", 0.7147, 0.7189, 0.2974], ["O", 0.5437, 0.5425, 0.7911], ["O", 0.8843, 0.2125, 0.338], ["O", 0.5742, 0.8067, 0.6727], ["Al", 0.189, 0.5542, 0.4759], ["O", 0.775, 0.0163, 0.7084], ["Al", 0.8713, 0.7498, 0.6307], ["O", 0.0921, 0.0984, 0.5516], ["Al", 0.1241, 0.3595, 0.2622], ["Al", 0.209, 0.9683, 0.4485], ["N", 0.7021, 0.6389, 0.6545], ["Al", 0.3914, 0.5917, 0.2627], ["Al", 0.1297, 0.1621, 0.4837], ["Al", 0.3575, 0.9667, 0.7112], ["O", 0.6897, 0.8947, 0.5112], ["N", 0.6535, 0.5074, 0.5441], ["O", 0.1841, 0.9919, 0.6116], ["O", 0.5176, 0.2374, 0.4345], ["O", 0.1687, 0.2033, 0.788], ["Al", 0.7027, 0.6627, 0.7859], ["N", 0.4078, 0.0488, 0.6464], ["Al", 0.2281, 0.5707, 0.3603], ["O", 0.0521, 0.2429, 0.4344], ["Al", 0.7736, 0.2429, 0.5565], ["Al", 0.5284, 0.9904, 0.802], ["Al", 0.1316, 0.3319, 0.7672], ["Al", 0.5139, 0.3867, 0.7785], ["Al", 0.2952, 0.1859, 0.7681], ["Al", 0.5078, 0.7533, 0.3587], ["O", 0.0078, 0.0163, 0.4608], ["O", 0.4169, 0.9073, 0.3168], ["N", 0.1075, 0.418, 0.3331], ["O", 0.9649, 0.7871, 0.5735], ["O", 0.2815, 0.6581, 0.6758], ["Al", 0.2628, 0.4277, 0.5535], ["O", 0.9867, 0.1452, 0.641], ["O", 0.1424, 0.348, 0.5981], ["O", 0.8552, 0.2992, 0.4275], ["O", 0.4744, 0.5071, 0.2846], ["O", 0.5835, 0.6982, 0.5862], ["O", 0.5368, 0.157, 0.8987], ["Al", 0.9026, 0.0114, 0.6783], ["O", 0.5503, 0.1454, 0.7923], ["O", 0.2963, 0.4547, 0.7642], ["O", 0.8427, 0.1708, 0.5148], ["Al", 0.9616, 0.8222, 0.8334], ["Al", 0.5211, 0.0952, 0.4253], ["O", 0.3661, 0.6448, 0.3231], ["O", 0.0273, 0.5798, 0.7293], ["N", 0.4694, 0.4198, 0.4489], ["O", 0.0402, 0.1212, 0.3572], ["Al", 0.0922, 0.57, 0.8205], ["Al", 0.7698, 0.1686, 0.3878], ["O", 0.1435, 0.3383, 0.698], ["Al", 0.1282, 0.1964, 0.606], ["O", 0.2777, 0.5403, 0.4229], ["Al", 0.9849, 0.8459, 0.3514], ["Al", 0.827, 0.5214, 0.368], ["Al", 0.0485, 0.2658, 0.3677], ["O", 0.7092, 0.8017, 0.7693], ["Al", 0.814, 0.3442, 0.6535], ["N", 0.2606, 0.0509, 0.7269], ["O", 0.388, 0.322, 0.7309], ["Al", 0.0706, 0.7352, 0.5308], ["Al", 0.9321, 0.0241, 0.4078], ["O", 0.1959, 0.7715, 0.5811], ["O", 0.2073, 0.8302, 0.7064], ["O", 0.9262, 0.5126, 0.8158], ["O", 0.9762, 0.7689, 0.6794], ["O", 0.4489, 0.2537, 0.5385], ["Al", 0.9432, 0.4151, 0.7551], ["O", 0.7954, 0.2743, 0.7708], ["O", 0.2062, 0.7087, 0.3692], ["Al", 0.0215, 0.3087, 0.6485], ["Al", 0.5762, 0.1342, 0.6302], ["O", 0.168, 0.6603, 0.8772], ["Al", 0.677, 0.7737, 0.6396], ["O", 0.0363, 0.4345, 0.4855], ["Al", 0.8045, 0.1319, 0.7582], ["O", 0.0707, 0.8217, 0.8769], ["Al", 0.5362, 0.5393, 0.6171], ["O", 0.8058, 0.0572, 0.4204], ["Al", 0.8434, 0.143, 0.2688], ["O", 0.89, 0.3047, 0.6053], ["O", 0.1006, 0.8589, 0.4022], ["N", 0.6101, 0.1022, 0.3701], ["Al", 0.9053, 0.4517, 0.461], ["O", 0.4716, 0.7141, 0.7533], ["O", 0.1338, 0.8942, 0.5071], ["O", 0.6695, 0.2896, 0.5999], ["O", 0.4488, 0.8027, 0.4071], ["Al", 0.3522, 0.8528, 0.3825], ["Al", 0.0966, 0.8979, 0.721], ["O", 0.8727, 0.0157, 0.2778], ["H", 0.4551, 0.4317, 0.266], ["H", 0.3753, 0.8491, 0.289], ["H", 0.0937, 0.9085, 0.2675], ["H", 0.5695, 0.7607, 0.2209], ["H", 0.489, 0.066, 0.8979], ["H", 0.0966, 0.8789, 0.9054], ["H", 0.7677, 0.6754, 0.8805], ["H", 0.1353, 0.7186, 0.8839]]}, "definitions": "The barrier for holes is the channel's valence edge less the insulator's, and that for electrons is the insulator's conduction edge less the channel's. By our own rule, the glass's valence edge passes over one filled level for every 20 anions, which in oxides usually puts it 0.2 to 0.7 eV under the highest, and with nitrogen can put it further. Its conduction edge passes over up to as many empty levels that are spread over fewer than ten atoms.", "run_times": ["r²SCAN and HSE06 on the channel in our DFT code, 2 runs (3 to 12 atoms): 17 to 235 s each on 16 vCPUs (AMD EPYC, Intel Xeon).", "melt, quench and vibrations of the glass with PET-MAD, 6 runs (124 atoms): 1,336 to 3,092 s each on 4 vCPUs (AMD EPYC, Intel Xeon).", "r²SCAN relaxation of the glass in our DFT code, 6 runs (124 atoms): 96 to 401 s each on 16 vCPUs (AMD EPYC, Intel Xeon).", "levels of the glass in our DFT code, once with HSE06 and twice with dielectric-dependent PBE0, 6 runs (124 atoms): 102 to 258 s each on 16 vCPUs (AMD EPYC, Intel Xeon).", "melt and quench of the film with PET-MAD, 16 runs (184 atoms): 1,417 to 3,741 s each on 4 vCPUs (AMD EPYC, Intel Xeon).", "relaxation of the sheet on the film with PET-MAD and D3, 16 runs (220 atoms): 373 to 1,086 s each on 4 vCPUs (AMD EPYC, Intel Xeon).", "r²SCAN+rVV10 relaxation of the stack in our DFT code, 16 runs (220 atoms): 95 to 338 s each on 16 vCPUs (AMD EPYC, Intel Xeon)."]}